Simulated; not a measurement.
{"formula": "C6H6O3", "space_group": "P-1", "property": "effective masses", "method": {"name": "r²SCAN+rVV10 without spin–orbit coupling or phonons, as the bare bands' conductivity masses, averaged over each edge's carriers at 300 K", "program": "The DFT code and BoltzTraP2 26.3.1", "known_error": "We have no test on crystals of molecules or on bands as narrow as its electrons', whose masses depend strongly on the functional, and whose real carriers often hop as small polarons."}, "notes": ["A carrier's mass is the harmonic mean over directions.", "The distance to the next band is the least at one k-point, among the states within 0.1 eV of the edge.", "Values are capped at 50 mₑ. A heavier mass is only rough, and the interpolation's noise can make it far too light.", "Coordinates of k are in the reciprocal axes of the conventional cell.", "The remaining notes are on the crystal's structure and ground state.", "In a crystal of molecules, the gap in r²SCAN+rVV10 was typically 35 to 45% narrower than by G₀W₀ in our tests."], "caution": "Some of these results are doubtful; see the notes after them.", "structure": {"cell": {"a": 5.402, "b": 6.818, "c": 7.575, "alpha": 104.24, "beta": 100.33, "gamma": 98.37}, "sites": [["C", "2i", 0.072, 0.2839, -0.0005], ["C", "2i", 0.1175, 0.7914, 0.704], ["C", "2i", 0.1218, 0.3258, 0.3323], ["C", "2i", 0.1677, 0.8255, 0.0229], ["C", "2i", 0.2311, 0.3753, 0.1863], ["C", "2i", 0.2497, 0.8547, 0.5661], ["H", "2i", 0.1274, 0.7942, 0.4264], ["H", "2i", 0.2318, 0.3848, 0.4757], ["H", "2i", 0.3025, 0.8937, 0.1557], ["H", "2i", 0.2973, 1.0234, 0.6021], ["H", "2i", 0.325, 0.3999, 0.8788], ["H", "2i", 0.4279, 0.7962, 0.5681], ["O", "2i", 0.1568, 0.3049, 0.8485], ["O", "2i", 0.2618, 0.8636, 0.879], ["O", "2i", 0.4477, 0.4872, 0.2141]], "relaxed_in": "r²SCAN+rVV10", "starting_structure": "a measured one from the Crystallography Open Database"}, "values": {"electron_mass_mₑ": 3.5, "electron_masses_by_direction_mₑ": {"at 21° from the normal to the bc plane": 1.6, "at 17° from b": 5.6, "at 8° from the normal to the ab plane": 22}, "electron_density_of_states_mass_mₑ": 6.4, "effective_density_of_conduction_states_at_300_K_per_cm3": 4e+20, "conduction_bottom_at": "near k = (0.5, −0.5, 0.1)", "distance_to_the_next_conduction_band_eV": 0.0, "hole_mass_mₑ": 2.8, "hole_masses_by_direction_mₑ": {"at 20° from the normal to the ac plane": 1.2, "at 13° from a": 3.9, "normal to the ab plane": "over 50"}, "hole_density_of_states_mass_mₑ": 5.4, "effective_density_of_valence_states_at_300_K_per_cm3": 3.2e+20, "valence_top_at": "zone-boundary point k = (0, 0.5, 0)", "distance_to_the_next_valence_band_eV": 0.73}, "ground_state": {"method": "r²SCAN+rVV10", "program": "dft", "energy_above_hull_meV_per_atom": 260, "magnetic_order": "none"}, "notes_on_the_results": {"notes": ["Holes, whose edge lies at the zone-boundary point k = (0, 0.5, 0): 1.24 mₑ at 20° from the normal to the ac plane, 3.88 at 13° from a and 3600 normal to the ab plane, with a harmonic mean of 2.81. Their density-of-states mass, with all bands and valleys, is 5.44 mₑ. At the edge's own wavevector, the next band lies 0.87 eV lower. Among the states within 0.1 eV of the edge, that vertical distance falls to about 0.73 eV.", "HSE06 puts the valence top at zone-boundary point k = (0, 0.5, −0.5), so the holes' masses may differ from these.", "The remaining notes are on the crystal's structure and ground state.", "Its volume ends 9% smaller and its cell's b ends 7% shorter than in the measured structure from which it began. The calculation leaves out thermal and zero-point expansion.", "Another structure of this formula, in space group P2_12_12_1, made of separate C₆H₆O₃ molecules whose atoms are bonded differently, lies 56 meV per atom below the crystal."]}, "run_times": {"this_property": ["r²SCAN+rVV10 single point with band energies, 6 runs (30 atoms, 45 k-points): from 4 s (bands at 2 k-points) to 26 s (bands at 320 k-points) on 16 vCPUs (Intel Xeon), summing to 94 s.", "BoltzTraP2, band interpolation and Boltzmann transport (30 atoms, 3 bands, 627 irreducible k-points): 8 s on 4 vCPUs (AMD EPYC).", "Together these used 26 vCPU-minutes."]}}